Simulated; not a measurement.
{"formula": "Mg5Se4S", "space_group": "Immm", "property": "Seebeck coefficient against doping and temperature", "of": {"carriers": "electrons"}, "method": {"name": "Boltzmann equation at a constant relaxation time, on r²SCAN's bands with spin–orbit coupling", "program": "The DFT code and BoltzTraP2 26.3.1", "known_error": "In our only tests with gaps over 1 eV in r²SCAN, on three oxides and TiCoSb, whose gaps reach 2.2 eV, it fell short of all 14 measured coefficients, typically by a third. Our checks add no k-points between the lines that a note describes, so a value can occasionally be off by several times what they show, above all where many bands cross near an edge, as in a supercell."}, "notes": ["Each mass is that of one parabolic band with as many electrons and the same conductivity or Seebeck coefficient.", "The values without an axis are for grains of all orientations side by side.", "While one sign of carrier conducts, the coefficient depends on how the relaxation time changes with energy, and not on its length. The second set of values has scattering in proportion to the density of states, which in doped crystals missed measurements by more, nearly always falling short, and sometimes had the wrong sign.", "The highest power factor is sought among the dopings of 10¹⁷ to 10²¹ per cm³ that give the coefficient the carriers' own sign, and leave the Fermi level within 0.5 eV of the gap.", "Doping only moves the Fermi level in the static crystal's bands, which is crude at 10²¹ per cm³. Phonon drag and polarons are left out, and whether the crystal can be so doped or so heated isn't calculated.", "The remaining notes are on the crystal's structure and ground state.", "The gap in r²SCAN is typically 20 to 30% too narrow, by our tests."], "values": {"net_doping_per_cm3": [1e+18, 1e+19, 1e+20, 1e+21], "seebeck_coefficient_microvolt_per_K": {"300 K": [-443, -249, -89, -23], "600 K": [-532, -335, -152, -46], "900 K": [-584, -387, -198, -68]}, "seebeck_coefficient_with_scattering_by_density_of_states_microvolt_per_K": {"300 K": [-397, -206, -61, -11], "600 K": [-485, -289, -113, -23], "900 K": [-535, -338, -153, -35]}, "seebeck_coefficient_by_axis_microvolt_per_K": {"a": {"300 K": [-443, -250, -90, -22], "600 K": [-534, -338, -156, -44], "900 K": [-588, -390, -201, -65]}, "b": {"300 K": [-442, -249, -90, -22], "600 K": [-533, -337, -155, -44], "900 K": [-587, -390, -201, -65]}, "c": {"300 K": [-443, -249, -88, -27], "600 K": [-527, -330, -145, -52], "900 K": [-577, -380, -190, -73]}}, "conductivity_over_relaxation_time_1e18_per_ohm_m_s": {"300 K": [0.088, 0.88, 8.5, 68], "600 K": [0.085, 0.84, 8.2, 68], "900 K": [0.081, 0.81, 7.9, 68]}, "conductivity_over_relaxation_time_by_axis_1e18_per_ohm_m_s": {"a": {"300 K": [0.088, 0.88, 8.6, 72], "600 K": [0.086, 0.86, 8.4, 72], "900 K": [0.083, 0.83, 8.2, 72]}, "b": {"300 K": [0.089, 0.89, 8.6, 72], "600 K": [0.086, 0.86, 8.4, 72], "900 K": [0.083, 0.83, 8.1, 71]}, "c": {"300 K": [0.087, 0.87, 8.3, 61], "600 K": [0.082, 0.82, 7.8, 60], "900 K": [0.077, 0.76, 7.3, 60]}}, "fermi_level_above_the_conduction_band_bottom_eV": {"300 K": [-0.07, 0.0, 0.11, 0.49], "600 K": [-0.19, -0.07, 0.09, 0.48], "900 K": [-0.33, -0.15, 0.06, 0.47]}, "conductivity_mass_in_electron_masses": {"300 K": [0.32, 0.32, 0.33, 0.41], "600 K": [0.33, 0.33, 0.34, 0.41], "900 K": [0.35, 0.35, 0.36, 0.42]}, "seebeck_mass_in_electron_masses": {"300 K": [0.67, 0.68, 0.68, 0.78], "600 K": [0.67, 0.67, 0.67, 0.77], "900 K": [0.67, 0.67, 0.68, 0.77]}, "highest_power_factor_over_relaxation_time_1e10_W_per_m_K2_s": {"300 K": 7.3, "600 K": 19, "900 K": 33}, "doping_at_that_power_factor_per_cm3": {"300 K": 5e+19, "600 K": 1e+20, "900 K": 2e+20}, "seebeck_coefficient_at_that_power_factor_microvolt_per_K": {"300 K": -130, "600 K": -144, "900 K": -135}, "gap_of_these_bands_eV": 2.45}, "structure": {"cell": {"a": 3.83, "b": 5.422, "c": 19.167}, "sites": [["Mg", "2a", 0, 0, 0], ["Mg", "4i", 0, 0, 0.2016], ["Mg", "4i", 0, 0, 0.4055], ["Se", "4j", 0.5, 0, 0.0991], ["Se", "4j", 0.5, 0, 0.302], ["S", "2d", 0.5, 0, 0.5]], "relaxed_in": "r²SCAN", "starting_structure": "a calculated one from the Alexandria database"}, "ground_state": {"method": "r²SCAN", "program": "dft", "energy_above_hull_meV_per_atom": 17, "magnetic_order": "none"}, "notes_on_the_results": {"notes": ["The bands have a gap of 2.45 eV, against a gap of 2.50 eV without spin–orbit coupling.", "Within 0.3 eV of their bottom, the conduction bands have minima at the zone-boundary point k = (0.5, 0, 0.5) (2 valleys) and at the zone-boundary point k = (0, 0, 1) (one valley). Here k is in the reciprocal axes of the conventional cell. Valleys with a barrier of under 15 meV between them count as one. Where two bands cross, the interpolation can make the crossing look like a valley.", "The sums count the calculated bands' states within 1.2 eV of the band edges, with BoltzTraP2's limit on the Fermi function's argument (fd._FD_XMAX) set to 60. For the second set, our script finds the mean squared velocity at each energy in bins of 0.005 meV, on up to eight randomly shifted k-meshes.", "BoltzTraP2 interpolated the bands from 486 k-points that symmetry leaves distinct, and misses further points near the edges by about 1 meV. The crystal's lattice planes lie up to 9.6 Å apart, so each k-point near a band edge was put on a line of 16 across the zone, at right angles to those planes. As a check, the sums were repeated with lines of half as many, and with a Fourier series that is smoother from one line to the next, each time with other random shifts. That changes the given tables of Seebeck coefficients and conductivities by 2% or less, with a coefficient's size taken as at least 86 μV/K and at most 500."]}, "run_times": {"this_property": ["r²SCAN+SOC single point with band energies, 3 runs (10 atoms, 48 k-points): from 13 s (bands at 104 k-points) to 19 s (bands at 91 k-points) on 16 vCPUs (AMD EPYC), summing to 46 s.", "r²SCAN+SOC single point with band energies, 2 runs (10 atoms, 48 k-points): 2.9 min (bands at 138 k-points) and 6.0 min (bands at 139 k-points) on 4 vCPUs (Intel Xeon).", "BoltzTraP2, band interpolation and Boltzmann transport, 3 runs (10 atoms, 10 bands): from 26 s (486 irreducible k-points) to 34 s (346 irreducible k-points) on 4 vCPUs (AMD EPYC), summing to 87 s.", "BoltzTraP2, band interpolation and search for valleys (10 atoms, 10 bands, 215 irreducible k-points): 5 s on 4 vCPUs (AMD EPYC).", "Together these used 54 vCPU-minutes."]}}